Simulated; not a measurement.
{"formula": "Co4RhIr", "space_group": "F-43m", "property": "electric field gradients and quadrupole couplings", "method": {"name": "r²SCAN", "program": "dft", "known_error": "In our tests on 74 crystals, none a known magnet or with a U, 83 quadrupole couplings lay typically 10% from the measured ones, but small ones can be far off, and in four salts with nearly degenerate d orbitals Fe's Mössbauer splittings were mostly 1.6 to 3 times too large."}, "notes": ["The gradients are for atoms at rest. Vzz is the tensor's principal value of largest size. A coupling is the size of eQVzz/h, for the isotope's tabulated quadrupole moment Q (Stone, IAEA, INDC(NDS)-0833, 2021).", "Spin–orbit coupling is left out, which can move the gradients at and beside Ir. In our tests it moved some heavy elements' by next to nothing, and Bi's in Bi₂Se₃ by over half.", "The gradients are those of the magnetic state, whose order, uneven filling of the orbitals or slight distortion can give a site a gradient or an asymmetry that the structure's symmetry forbids. Where it makes a site's atoms differ, the largest is given. An NQR line leaves out the hyperfine field of that order, which would split it.", "The remaining notes are on the crystal's structure and ground state.", "r²SCAN puts the magnetic metals Cr, Fe and Co too low in energy beside many of their compounds, so one that has been made can seem unstable, most of all where that element is among its competing phases.", "The magnetic orders were compared without spin–orbit coupling, which is strong on Rh and Ir, and can change which is lowest.", "r²SCAN can give a metal moments that are too large, or that the real one lacks, and can choose the wrong order."], "values": {"sites": {"Co": {"Vzz_1e21_V_per_m2": -5.86, "asymmetry": 0.0, "Vzz_axis": "along ⟨111⟩", "isotope": "59Co", "quadrupole_coupling_size_MHz": 59.5, "highest_NQR_line_MHz": 12.7}, "Rh": {"Vzz_1e21_V_per_m2": 0.0}, "Ir": {"Vzz_1e21_V_per_m2": 0.0}}}, "structure": {"cell": {"a": 6.608}, "sites": [["Co", "16e", 0.6248, 0.6248, 0.6248], ["Rh", "4a", 0, 0, 0], ["Ir", "4c", 0.25, 0.25, 0.25]], "relaxed_in": "r²SCAN", "starting_structure": "a calculated one from the Alexandria database"}, "ground_state": {"method": "r²SCAN", "program": "dft", "energy_above_hull_meV_per_atom": 1, "magnetic_order": "ferromagnetic"}, "notes_on_the_results": {"notes": ["Among the atoms of Co, Vzz lies along 4 different directions.", "By Löwdin's projections, Co's d orbitals hold 7.68 electrons, and dxy + dx²−y² − (dxz + dyz)/2 − dz² is −0.13, with z along the axis of Vzz. These counts move charge from anions to cations, so they compare only between sites with like neighbours, and to about 0.03 electron. A positive imbalance makes Vzz more positive, but uneven p orbitals, which aren't counted, often outweigh it."]}, "run_times": {"this_property": ["r²SCAN single point with electric field gradients (6 atoms, 5,488 k-points, spin-polarised): 38 s on 16 vCPUs (Intel Xeon).", "r²SCAN single point with electric field gradients (6 atoms, 14×14×14 k-mesh, spin-polarised): 73 s on 4 vCPUs (Intel Xeon).", "r²SCAN single point (6 atoms, 11×11×11 k-mesh, spin-polarised): 56 s on 4 vCPUs (Intel Xeon).", "Together these used 19 vCPU-minutes."]}}